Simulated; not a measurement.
{"formula": "BeI2", "space_group": "Ibam", "property": "point defect", "of": {"defect": "Ga on Be's site"}, "method": {"name": "r²SCAN+rVV10 supercell at one k-point, searched from several starting structures in PBEsol, corrected for its size, and set against HSE06's band edges", "program": "VASP 6.6.1, with our DFT code for the band edges and the permittivity, and pydefect 0.10.1 for the correction"}, "notes": ["Charges from +1 to −1 were calculated, in a supercell of 48 atoms whose images lie 12.0 Å apart. There, at one mean-value k-point, away from Γ, VASP relaxed eleven defect structures with PBEsol, and then, with r²SCAN+rVV10, the best at each charge that the defect held. A relaxation stops, often at its first step in the second functional, once it is predicted to gain under 4 meV more in the first or 8 meV in the second, and that gain is counted. One that runs out of steps may have up to 50 meV left. The size correction (after Kumagai and Oba) uses a static permittivity of 4.0 to 6.1 by axis.", "The remaining notes are on the crystal's structure and ground state.", "A real form can lie above another if it is made at high pressure or temperature. DFT can also misrank two forms, as r²SCAN puts rutile above anatase, and hcp Co above bcc.", "The gap of a halide in r²SCAN+rVV10 is typically 25 to 35% too narrow, by our tests.", "With spin–orbit coupling a gap in r²SCAN+rVV10 is usually too narrow, so it needn't be nearer the real one than the gap without."], "caution": "Some of these results are doubtful; see the notes after them.", "structure": {"cell": {"a": 5.985, "b": 11.329, "c": 6.01}, "sites": [["Be", "4a", 0, 0, 0.25], ["I", "8j", 0.224, 0.1186, 0]], "relaxed_in": "r²SCAN+rVV10", "starting_structure": "a measured one from the Crystallography Open Database"}, "values": {"host_band_gap_eV": 4.78, "stable_charges": [1, 0, -1], "transition_levels": [{"charges": "+1/0", "above_valence_band_eV": 2.11, "below_conduction_band_eV": 2.67}, {"charges": "0/-1", "above_valence_band_eV": 2.33, "below_conduction_band_eV": 2.45}], "formation_energy_with_fermi_level_at_valence_band_top_eV": {"+1": -0.59, "0": 1.52, "-1": 3.84}, "formation_energy_with_fermi_level_in_mid_gap_eV": 1.46, "growth_for_these_energies": {"chemical_potentials_from_elements_at_0_K_eV": {"Ga": 0.0, "Be": 0.0}, "in_equilibrium_with": ["elemental Be", "elemental Ga"]}, "unpaired_electrons": {"+1": 0, "0": 1, "-1": 0}, "capture_of_a_carrier": {"charge_before": 0, "captures": "electron", "zero_phonon_line_eV": 2.45, "relaxation_energy_eV": 1.11, "mean_phonon_energy_meV": null, "huang_rhys_factor": null, "classical_barrier_to_nonradiative_capture_eV": null, "emission_peak_if_radiative_eV": 1.34, "emission_width_at_300_K_eV": 0.57}}, "ground_state": {"method": "r²SCAN+rVV10", "program": "our DFT code", "energy_above_hull_meV_per_atom": 13, "magnetic_order": "none"}, "notes_on_the_results": {"notes": ["Aligned by the mean electrostatic potential, HSE06's valence-band top lies 0.38 eV below r²SCAN+rVV10's, and its conduction-band bottom 0.19 eV above r²SCAN+rVV10's, whose gap is 4.21 eV with the supercell's settings. These values leave out spin–orbit coupling, which narrows the ground state's gap by 0.34 eV. Unless it is said below, a deep level stays put while those edges move, so its depth changes by that edge's shift.", "At a charge of +1, it has 4 I at 2.57 Å, where Be had 4 I at 2.42 Å. At a charge of 0, with one unpaired electron and 41% of the atoms' spin on one Ga, it has 4 I at 2.75 Å and 2 Be at 3.16 Å, where Be had 4 I at 2.42 Å and 2 Be at 3.01 Å. At a charge of −1, it has 5 I at 2.91 to 3.39 Å and 1 Be at 3.00 Å, where Be had 4 I at 2.42 Å and 1 Be at 3.01 Å (of which 1 I is now 4.79 Å away), and lies 2.2 Å off the site.", "By these energies the crystal can't form from I₂ at 1000 K and 1 bar (−1.06 eV for I), so the growth that needs the least of that gas is taken, whether or not it is the best.", "At a charge of 0 the defect can capture an electron from the conduction-band bottom, which frees 2.45 eV. The atoms then rearrange, by 20.7 amu^½ Å in mass-weighted distance, and give 1.11 eV to phonons, so the emission peaks at 1.34 eV. Of that relaxation, 0.06 eV is the correction for the cell's size, mostly for the ions' polarisation beyond it. The motion and its forces are only those within the cell. An atom moves by 1.5 Å or more, so that distance is too long if a like site lies nearer. By the forces that set off that motion, the phonons' mean energy is 14 meV, and so the Huang–Rhys factor is 81. That makes the band 0.29 eV wide at half its height in the cold, and 0.57 eV at 300 K. The two states' parabolas cross 0.41 eV up, which is the classical barrier to capture without light. Any error in HSE06's gap passes into these energies. One pair of parabolas doesn't describe so long a move, so the phonons' energy, the Huang–Rhys factor and the barrier can't be trusted. In our tests in GaN, this method's emission peaks were 0.15 to 0.9 eV too low.", "With the Fermi level less than 0.59 eV above the valence-band top, or less than 0.93 eV below the conduction-band bottom, its energy is below zero, so it would form until it had pushed the Fermi level back.", "The charge 0 is stable by only 0.11 eV, which is within this method's error, so it may not be stable at all. At a charge of −1 it has moved so far that it is really an interstitial beside a vacancy. Only the nearest neighbours are listed, so longer bonds may be left out. HSE06 often makes so wide a gap too narrow, by a few tenths of an eV or, in the widest, by over 2 eV, so levels may lie further from one edge or both than is given, and one just inside the true gap may be missed. The edges' error also passes into the formation energies of charged states, and of those with a shallow or localised carrier.", "The remaining notes are on the crystal's structure and ground state.", "The crystal lies 13 meV per atom above another structure of this formula, a measured one (COD 1526855) in space group I4_1/acd."], "on_the_method": {"known_error": "Twenty donors' levels were 0.15 eV from measured ones on average, but the seven deeper than 0.1 eV were 0.4 off and the worst 1.4; formation energies were 0.5 eV off for Schottky and Frenkel pairs, nearly all in halides, and a like calculation of neutral oxygen vacancies was 0.8 eV off."}}, "run_times": {"this_property": ["Our DFT code, r²SCAN single point, 2 runs (6 atoms): 6 s (48 k-points) and 10 s (200 k-points) on 4 vCPUs (AMD EPYC).", "Our DFT code, r²SCAN single point with band energies, 3 runs (6 atoms, 48 k-points): from 6 s (bands at 11 k-points) to 11 s (bands at 77 k-points) on 4 vCPUs (AMD EPYC), summing to 24 s.", "Our DFT code, HSE06 single point with band energies (6 atoms, 32 k-points, bands at 4 k-points): 47 s on 16 vCPUs (Intel Xeon).", "Our DFT code, r²SCAN single point with band energies (6 atoms, 5×5×5 k-mesh, bands at 4 k-points): 6 s on 4 vCPUs (Intel Xeon).", "Our DFT code, r²SCAN DFPT Γ-point phonons, permittivity and Born charges with their ground state (6 atoms, 48 k-points, further k-points of its own for the field's response): 17 s on 16 vCPUs (Intel Xeon).", "pydefect, finite-size charge corrections, 12 runs: 1 to 3 s each on 4 vCPUs (AMD EPYC), summing to 24 s.", "Its runs, timed or not, include those on the perfect crystal, and any on an element, but not those behind its hull of competing phases."]}}